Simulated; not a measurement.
{"material": "amorphous SiO₂/largely crystalline HfO₂ with an oxide layer of 75% P and 25% Y", "family": "dipole layers between amorphous silica and largely crystalline hafnia", "design": {"dopant": "P", "codopant": "Y", "share": 25}, "added_cations_1e14_per_cm2": {"P": 5.44, "Y": 1.81}, "method": "Learned potentials made this structure. NEP89 quenched the two films, and PET-MAD relaxed them, and then, with every mass set to 25 u, melted the middle of the stack at 5000 K, held it at 3200 K for 4.5 ps, cooled it to 1400 K in 9 ps and then to 100 K, and relaxed it. r²SCAN at 500 eV (PAW, Γ point, dipole correction) then relaxed it for up to 12 steps, towards 0.12 eV/Å. Atoms tagged 0 stayed where the potentials put them, and those tagged 2 moved as one body. The undoped stacks' and crystalline oxides' values were calculated beforehand in the DFT code, with the same PAW files. A threshold shift is the vacuum step of a blank, which is the same stack with a layer of HfO₂, less this stack's. Each film's order is measured by the strongest Bragg peak of its outermost 12 cations, which is 1 in a perfect crystal. With only that many atoms, even a glass has a sizeable peak by chance. They are mostly atoms that are held during the melt, so either film can be less ordered nearer the layer. A cell counts only if a chain of bonds to oxygen joins the silica to the hafnia. By our own rule, a bond is within 1.25 times the sum of two covalent radii, or 3.1 Å for Ag, Cd, Hg, Tl, Pb, Bi and Po. This test wasn't applied to the blank's cells, or to those of the check against measurements. In trials with P alone, no chain of bonds joined the silica to the hafnia in 3 of 16 cells. The shift of such a cell is that of two separate faces with the oxide between them, and not of a bonded gate stack.", "check_against_measurements": "This method missed its check: for six elements, differences between mean shifts were 0.32 V off, where 0.25 was allowed and predicting no change gives 0.44. That supports a large change's direction, and not its size. The other quantities are unchecked. No measured shift was compared for P. Measured with Y alone, in other stacks: −0.14 V for 0.1 nm of its oxide, and −0.22 V for 0.7 nm (Zheng et al., IEEE Transactions on Electron Devices, 2022).", "limits": "There is no silicon channel, gate metal or fixed charge, and the layer was put at the interface by hand. The potentials have no explicit long-range electrostatics. PET-MAD's energies favour large dipoles more than r²SCAN's do, so it probably exaggerates differences between layers. The slab's free faces can set its gap. The melt's height is fixed by an assumed volume for each oxide, which the added thickness mostly repeats.", "zero_of_the_shifts": "The blank only adds HfO₂ to HfO₂, which should shift nothing, yet its vacuum step lies 0.26 ± 0.05 V from that of the stack with no layer, for an unknown cause. So the zero of these shifts is unsure by about that much, and those from the blank were mostly more negative than the measured ones.", "threshold_shift_of_all_cells_V": {"mean": -0.42, "standard_error": 0.111, "cells": 114, "mean_from_the_stack_with_no_layer": -0.139}, "r2SCAN": {"vacuum_step_hafnia_less_silica_eV": -1.397, "slab_gap_eV": 4.362, "highest_filled_state_shares": {"O": 0.95, "Si": 0.0, "Hf": 0.05, "Y": 0.0, "P": 0.01}, "lowest_empty_state_shares": {"O": 0.39, "Si": 0.0, "Hf": 0.61, "Y": 0.0, "P": 0.0}, "threshold_shift_V": 0.032, "largest_force_left_eV_per_angstrom": 0.06, "dopants": {"P": {"effective_coordination_number": 3.94, "oxygen_bond_angstrom": 1.542, "share_of_its_oxygens_on_Si": 0.09, "share_of_its_oxygens_on_Hf": 0.64}, "Y": {"effective_coordination_number": 5.4, "oxygen_bond_angstrom": 2.249, "share_of_its_oxygens_on_Si": 0.18, "share_of_its_oxygens_on_Hf": 0.45}}, "strongest_Bragg_peak_of_the_outermost": {"Hf": 1.0, "Si": 0.57}, "fewest_bonds_to_cut_to_part_the_films": 4, "Si_O_Si_bridges": 46, "oxygens_on_one_Si": 4, "O_O_bonds": 0}, "structure_from_the_learned_potentials": {"cell_angstrom": [10.5, 10.5, 30.0], "elements": "O O O O O Si Si O Si Si Si Si O O O O O O Si O O O Si O Si Si O Si Si O O O O O O Si O O O O Si O O O O Si Si Si O O O Si Si Si O O O O O O O Si O O O Si O O Si Si O O Hf O O O Hf Hf O O O O Hf O O Hf O O Hf O Hf O O O Hf O O O O O Hf Hf O O O O O O O Hf O O O O O O O Hf Hf Hf Hf O O O O O Hf O O Hf Hf O O Hf Hf O O Hf Hf O Hf Hf O O O O Y O Y O O P O O O O P O O O O O P O O P O O P P", "tags": "00011101110100101100001110110011101000110001010010101100001001111000111112211211212111211122221112222112222221121112112221112222221211211211122111111111111111111111111111", "positions_angstrom": [[0.65, 7.372, 8.567], [7.923, 1.244, 8.795], [8.606, 9.774, 5.782], [10.472, 1.304, 13.724], [2.897, 10.031, 10.739], [8.048, 6.596, 9.896], [7.054, 9.508, 6.225], [6.889, 6.524, 11.03], [8.021, 2.827, 9.17], [6.087, 5.857, 12.252], [3.577, 5.791, 7.157], [3.257, 9.696, 12.289], [9.646, 9.429, 8.09], [1.666, 3.479, 5.23], [8.856, 7.971, 10.044], [0.365, 2.667, 7.329], [10.484, 4.439, 12.367], [2.998, 6.071, 10.971], [6.63, 6.561, 6.96], [2.725, 1.775, 6.852], [2.504, 6.864, 6.558], [7.392, 6.573, 8.405], [1.315, 1.418, 12.857], [0.97, 1.261, 11.266], [5.249, 3.255, 10.84], [6.426, 0.661, 8.533], [5.805, 0.275, 9.974], [10.17, 4.304, 10.741], [10.016, 9.482, 6.522], [9.395, 3.806, 5.458], [9.259, 3.035, 10.228], [9.204, 5.498, 10.217], [4.863, 9.887, 12.367], [0.58, 0.2, 6.339], [7.23, 0.535, 12.366], [1.262, 1.297, 7.342], [8.175, 3.65, 7.771], [7.003, 2.709, 5.531], [5.064, 1.927, 11.717], [3.818, 3.621, 10.153], [0.353, 3.848, 6.182], [1.536, 0.612, 8.77], [5.041, 6.431, 7.249], [2.019, 2.901, 13.009], [3.737, 4.37, 6.412], [3.219, 6.644, 12.458], [5.783, 1.675, 5.841], [3.136, 2.977, 5.847], [6.55, 3.217, 9.834], [4.432, 2.27, 5.114], [2.418, 0.258, 13.207], [7.929, 3.869, 6.184], [2.709, 4.808, 10.011], [1.458, 0.09, 10.271], [6.676, 9.743, 7.798], [6.801, 7.912, 6.056], [5.627, 1.62, 7.475], [6.175, 0.134, 5.399], [4.814, 6.689, 12.744], [0.434, 5.36, 6.799], [0.163, 8.031, 6.105], [10.171, 8.486, 9.277], [0.455, 9.332, 10.382], [5.56, 4.4, 11.908], [2.771, 8.184, 12.655], [0.928, 6.899, 7.011], [2.892, 5.455, 8.589], [7.207, 5.324, 6.074], [5.821, 0.484, 11.607], [1.316, 4.319, 13.347], [1.175, 4.272, 10.12], [2.324, 5.596, 13.33], [10.466, 2.955, 18.885], [1.56, 0.174, 22.874], [10.304, 8.279, 24.884], [6.702, 6.649, 21.322], [4.694, 5.745, 17.074], [3.307, 1.59, 23.357], [10.249, 9.456, 20.425], [8.646, 7.287, 19.598], [6.809, 0.221, 24.828], [10.401, 1.418, 21.158], [10.305, 6.839, 23.36], [6.725, 6.321, 17.358], [4.9, 3.936, 18.152], [8.499, 5.739, 20.752], [5.056, 7.954, 23.07], [3.403, 9.387, 20.773], [1.546, 0.064, 20.607], [3.706, 7.896, 17.511], [5.057, 9.427, 24.459], [8.568, 5.425, 22.874], [3.306, 0.221, 24.83], [8.553, 7.951, 23.072], [3.404, 2.779, 19.387], [3.227, 1.4, 21.11], [1.751, 3.967, 19.338], [6.803, 8.28, 24.886], [5.056, 2.705, 23.067], [6.808, 5.47, 24.829], [5.057, 4.176, 24.457], [1.413, 5.381, 20.747], [0.375, 4.065, 17.238], [10.309, 5.47, 24.834], [3.307, 5.472, 24.832], [3.307, 8.281, 24.884], [8.568, 0.174, 22.874], [1.559, 5.424, 22.875], [10.309, 0.219, 24.832], [10.205, 8.109, 18.794], [3.673, 4.063, 20.858], [8.557, 2.702, 23.072], [3.171, 6.636, 21.19], [8.186, 4.405, 17.926], [1.329, 6.848, 19.247], [1.556, 7.952, 23.073], [4.688, 7.422, 15.445], [3.096, 7.86, 19.491], [3.305, 6.841, 23.359], [6.804, 6.841, 23.36], [1.557, 9.426, 24.459], [4.555, 6.367, 19.074], [9.982, 4.345, 20.253], [1.576, 1.508, 19.091], [5.061, 0.178, 22.873], [10.309, 3.03, 24.881], [8.557, 9.425, 24.459], [6.805, 3.031, 24.883], [1.56, 2.702, 23.07], [1.559, 4.176, 24.459], [8.753, 0.418, 20.546], [3.309, 3.03, 24.883], [6.9, 0.74, 21.256], [5.145, 5.408, 20.743], [6.806, 1.592, 23.358], [10.353, 6.552, 21.354], [8.524, 2.103, 19.37], [8.56, 4.176, 24.458], [4.983, 0.288, 20.791], [5.302, 2.031, 19.81], [6.746, 3.002, 18.762], [10.308, 1.589, 23.357], [5.058, 5.426, 22.873], [6.842, 4.334, 20.292], [3.888, 0.819, 17.849], [2.731, 5.004, 16.584], [8.368, 1.25, 14.008], [5.32, 9.651, 16.547], [1.795, 0.366, 17.044], [7.463, 3.242, 14.373], [5.569, 9.893, 19.007], [9.269, 10.494, 17.156], [10.114, 1.294, 17.333], [8.599, 10.065, 18.494], [8.205, 5.28, 15.605], [0.917, 4.255, 14.931], [5.307, 0.221, 17.73], [6.341, 1.295, 17.458], [8.392, 0.108, 15.931], [5.722, 4.724, 15.479], [9.311, 6.672, 17.278], [7.1, 5.616, 13.521], [4.117, 8.6, 16.191], [1.747, 9.37, 18.852], [10.356, 9.37, 16.996], [1.605, 3.968, 16.316], [2.17, 2.551, 16.402], [2.987, 9.457, 15.694], [7.046, 4.642, 14.74], [8.131, 5.749, 17.137]]}, "structure_after_r2SCAN": {"cell_angstrom": [10.5, 10.5, 30.0], "elements": "O O O O O Si Si O Si Si Si Si O O O O O O Si O O O Si O Si Si O Si Si O O O O O O Si O O O O Si O O O O Si Si Si O O O Si Si Si O O O O O O O Si O O O Si O O Si Si O O Hf O O O Hf Hf O O O O Hf O O Hf O O Hf O Hf O O O Hf O O O O O Hf Hf O O O O O O O Hf O O O O O O O Hf Hf Hf Hf O O O O O Hf O O Hf Hf O O Hf Hf O O Hf Hf O Hf Hf O O O O Y O Y O O P O O O O P O O O O O P O O P O O P P", "tags": "00011101110100101100001110110011101000110001010010101100001001111000111112211211212111211122221112222112222221121112112221112222221211211211122111111111111111111111111111", "positions_angstrom": [[0.65, 7.372, 8.567], [7.923, 1.244, 8.795], [8.606, 9.774, 5.782], [10.473, 1.384, 13.733], [2.897, 10.1, 10.748], [8.034, 6.629, 9.894], [7.054, 9.508, 6.225], [6.866, 6.59, 11.018], [7.996, 2.831, 9.167], [6.054, 5.913, 12.226], [3.577, 5.791, 7.157], [3.249, 9.768, 12.297], [9.646, 9.429, 8.09], [1.666, 3.479, 5.23], [8.868, 7.985, 10.049], [0.365, 2.667, 7.329], [10.437, 4.492, 12.346], [2.884, 6.136, 10.958], [6.63, 6.561, 6.96], [2.725, 1.775, 6.852], [2.504, 6.864, 6.558], [7.392, 6.573, 8.405], [1.305, 1.493, 12.845], [0.944, 1.295, 11.263], [5.233, 3.292, 10.834], [6.426, 0.661, 8.533], [5.796, 0.284, 9.972], [10.133, 4.327, 10.725], [10.016, 9.482, 6.522], [9.395, 3.806, 5.458], [9.219, 3.052, 10.239], [9.165, 5.512, 10.2], [4.856, 9.936, 12.382], [0.58, 0.2, 6.339], [7.224, 0.602, 12.338], [1.262, 1.297, 7.342], [8.175, 3.65, 7.771], [7.003, 2.709, 5.531], [5.038, 1.957, 11.695], [3.787, 3.68, 10.202], [0.353, 3.848, 6.182], [1.536, 0.612, 8.77], [5.041, 6.431, 7.249], [1.985, 2.988, 12.984], [3.737, 4.37, 6.412], [3.151, 6.714, 12.437], [5.783, 1.675, 5.841], [3.136, 2.977, 5.847], [6.514, 3.221, 9.802], [4.432, 2.27, 5.114], [2.426, 0.354, 13.203], [7.929, 3.869, 6.184], [2.664, 4.844, 10.018], [1.448, 0.12, 10.279], [6.676, 9.743, 7.798], [6.801, 7.912, 6.056], [5.627, 1.62, 7.475], [6.175, 0.134, 5.399], [4.751, 6.715, 12.677], [0.434, 5.36, 6.799], [0.163, 8.031, 6.105], [10.182, 8.496, 9.279], [0.471, 9.342, 10.384], [5.608, 4.428, 11.891], [2.738, 8.261, 12.652], [0.928, 6.899, 7.011], [2.892, 5.455, 8.589], [7.207, 5.324, 6.074], [5.806, 0.522, 11.599], [1.262, 4.394, 13.33], [1.133, 4.292, 10.097], [2.257, 5.68, 13.327], [10.39, 3.029, 18.868], [1.473, 0.259, 22.825], [10.217, 8.364, 24.835], [6.622, 6.745, 21.27], [4.604, 5.83, 17.024], [3.22, 1.675, 23.308], [10.171, 9.548, 20.359], [8.572, 7.368, 19.549], [6.721, 0.306, 24.78], [10.314, 1.503, 21.101], [10.218, 6.924, 23.311], [6.623, 6.449, 17.288], [4.824, 4.021, 18.096], [8.409, 5.818, 20.696], [4.968, 8.039, 23.021], [3.31, 9.471, 20.722], [1.464, 0.151, 20.549], [3.637, 7.965, 17.456], [4.969, 9.512, 24.41], [8.48, 5.51, 22.826], [3.219, 0.306, 24.781], [8.466, 8.036, 23.024], [3.328, 2.873, 19.333], [3.143, 1.482, 21.057], [1.667, 4.045, 19.322], [6.715, 8.364, 24.838], [4.969, 2.79, 23.018], [6.721, 5.555, 24.78], [4.969, 4.261, 24.408], [1.312, 5.481, 20.7], [0.282, 4.151, 17.216], [10.222, 5.555, 24.785], [3.219, 5.557, 24.783], [3.22, 8.366, 24.836], [8.48, 0.258, 22.826], [1.472, 5.509, 22.826], [10.221, 0.304, 24.783], [10.115, 8.199, 18.726], [3.618, 4.14, 20.807], [8.47, 2.787, 23.023], [3.081, 6.728, 21.14], [8.083, 4.565, 17.956], [1.236, 6.939, 19.199], [1.469, 8.037, 23.024], [4.58, 7.515, 15.364], [3.005, 7.946, 19.431], [3.218, 6.926, 23.31], [6.717, 6.926, 23.311], [1.47, 9.511, 24.41], [4.448, 6.436, 19.024], [9.903, 4.426, 20.229], [1.497, 1.593, 19.04], [4.974, 0.263, 22.825], [10.221, 3.114, 24.832], [8.47, 9.51, 24.41], [6.718, 3.116, 24.834], [1.472, 2.787, 23.021], [1.472, 4.26, 24.41], [8.664, 0.499, 20.489], [3.222, 3.115, 24.835], [6.815, 0.788, 21.194], [5.056, 5.505, 20.705], [6.718, 1.677, 23.31], [10.259, 6.642, 21.308], [8.429, 2.194, 19.331], [8.473, 4.261, 24.41], [4.895, 0.366, 20.74], [5.225, 2.115, 19.779], [6.656, 3.09, 18.732], [10.221, 1.674, 23.308], [4.97, 5.511, 22.824], [6.735, 4.407, 20.272], [3.794, 0.922, 17.799], [2.633, 5.089, 16.551], [8.355, 1.348, 13.958], [5.207, 9.745, 16.482], [1.7, 0.46, 16.992], [7.408, 3.33, 14.312], [5.45, 9.967, 18.944], [9.179, 10.586, 17.108], [10.02, 1.384, 17.311], [8.5, 10.146, 18.435], [8.131, 5.327, 15.603], [0.827, 4.333, 14.903], [5.205, 0.307, 17.672], [6.244, 1.378, 17.417], [8.313, 0.222, 15.881], [5.649, 4.786, 15.441], [9.207, 6.803, 17.215], [7.041, 5.723, 13.522], [4.015, 8.678, 16.132], [1.666, 9.457, 18.787], [10.269, 9.474, 16.935], [1.51, 4.053, 16.29], [2.07, 2.637, 16.37], [2.867, 9.524, 15.667], [6.978, 4.718, 14.714], [8.03, 5.871, 17.107]]}, "notes_on_the_results": {"note": "This is one small cell. Its step scatters from cell to cell by 0.6 to 1.2 V, depending on the layer, so only the mean of many is a prediction. A state's shares are as the DFT code divides it among the atoms, and another division would give other shares. In 26 of the 114 cells in the mean, cutting 3 bonds or fewer would part the two films. The other 88 have a mean shift of −0.44 ± 0.13 V."}, "run_times": ["melt and quench of 2 cells with the learned potential PET-MAD, 64 runs (170 atoms): 2,610 to 5,539 s each on 4 vCPUs (AMD EPYC, Intel Xeon).", "r²SCAN relaxation, 128 runs (170 atoms): 126 to 662 s each on 16 vCPUs (AMD EPYC, Intel Xeon).", "HSE06 single point, 3 runs (170 atoms): 481 to 887 s each on 16 vCPUs (AMD EPYC, Intel Xeon)."]}